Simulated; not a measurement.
{"formula": "SiC", "space_group": "P6_3mc", "property": "a dopant's or impurity's charge states, levels and formation energy", "of": {"defect": "Rh on Si's site", "site": ["Si", "2b", "1/3", "2/3", 0.2501]}, "series": ["Guests on Si's site in SiC (P6_3mc)", "Rh on Si's site in different crystals"], "results": {"r²SCAN": {"method": {"name": "r²SCAN supercell at one k-point, searched from several starting structures in PBEsol, corrected for its size, and set against HSE06's band edges, with the energies of the states that are stable or nearly so from a larger supercell of 184 atoms", "program": "VASP 6.6.1 for the supercells and the alignment of the band edges, and our DFT code for the host's permittivities, gap in HSE06 and competing phases, with our own scripts for the search, the relaxations and the size correction", "known_error": "As it's run here, against 33 measured levels of 4d and 5d metals on a site (21 in Si or Ge), this method was 0.18 eV off on average, or 14% of the gap (35% at worst), and mostly too high, where guessing mid-gap is 26% off. Any that it didn't find in the gap (5) count as at its edge. That passed our mark. The tests of the method as it's run here weren't blind: the calculation, and our rules for which values count, were refined after results on those cases had been seen, though nothing was fitted to them. Formation energies were checked only for 8 interstitial 3d metals in Si, and were 0.43 eV (16%) from measured ones on average, and mostly too low.", "formation_energies": "They are VASP's, all lowered by 0.04 eV, which is our DFT code's difference from it on single points at a charge of +1, each with its own elements. That is because VASP's PAW files here are lighter."}, "values": {"host_band_gap_in_HSE06_eV": 3.14, "stable_charges": [1, 0, -1, -2], "transition_levels": [{"charges": "+1/0", "above_valence_band_eV": 1.76, "below_conduction_band_eV": 1.38}, {"charges": "0/-1", "above_valence_band_eV": 2.32, "below_conduction_band_eV": 0.82}, {"charges": "-1/-2", "above_valence_band_eV": 2.81, "below_conduction_band_eV": 0.33}], "formation_energy_with_fermi_level_at_valence_band_top_eV": {"+1": 3.25, "0": 5.0, "-1": 7.32, "-2": 10.13, "-3": 13.91}, "formation_energy_with_fermi_level_in_mid_gap_eV": 4.81, "growth_for_these_energies": {"favours_the_defect": "most", "chemical_potentials_from_elements_at_0_K_eV": {"Rh": -1.1, "Si": -0.59}, "in_equilibrium_with": ["elemental C", "solid RhSi from the Materials Project"]}, "unpaired_electrons": {"+1": 0, "0": 1, "-1": 2, "-2": 3}, "capture_of_a_carrier": {"charge_before": 0, "captures": "hole", "zero_phonon_line_eV": 1.76, "relaxation_energy_eV": 0.27, "mean_phonon_energy_meV": 83, "huang_rhys_factor": 3.3, "classical_barrier_to_nonradiative_capture_eV": 2.01, "emission_peak_if_radiative_eV": 1.48, "emission_width_at_300_K_eV": 0.37}}, "bader_charges": {"method": "Bader's partition of r²SCAN's density in our DFT code, on VASP's structures and spins, in units of e. They are usually much smaller than formal charges.", "by_the_cell's_charge": {"+1": {"guest": 0.61, "atom_that_it_replaces": 2.89, "nearest_neighbours": [{"element": "C", "count": 4, "mean_charge": -2.2, "in_the_perfect_crystal": -2.89}]}, "0": {"guest": 0.54, "atom_that_it_replaces": 2.89, "nearest_neighbours": [{"element": "C", "count": 4, "mean_charge": -2.33, "in_the_perfect_crystal": -2.89}]}, "−1": {"guest": 0.45, "atom_that_it_replaces": 2.89, "nearest_neighbours": [{"element": "C", "count": 4, "mean_charge": -2.46, "in_the_perfect_crystal": -2.89}]}, "−2": {"guest": 0.37, "atom_that_it_replaces": 2.89, "nearest_neighbours": [{"element": "C", "count": 4, "mean_charge": -2.58, "in_the_perfect_crystal": -2.89}]}}}, "second_code": {"method": "Our DFT code repeated the stable states in r²SCAN as single points on VASP's structures and spins, with its own PAW files and its own energies of the elements. It then searched each for a lower electronic state, with the spin free and the atoms held. The structures, the band edges, any change in a larger supercell and any hydrogen-like estimate are taken from the first calculation, so those aren't checked.", "levels_above_valence_band": {"(+1/0)": {"VASP_eV": 1.76, "dft_eV": 1.77, "difference_as_percent_of_the_gap": 0.3}, "(0/−1)": {"VASP_eV": 2.32, "dft_eV": 2.31, "difference_as_percent_of_the_gap": -0.2}, "(−1/−2)": {"VASP_eV": 2.81, "dft_eV": 2.8, "difference_as_percent_of_the_gap": -0.3}}, "formation_energy_from_the_elements_in_mid_gap": {"VASP_eV": 4.34, "dft_eV": 4.3, "difference_as_percent": -0.9}, "search_by_charge": {"+1": "It found no state more than 0.05 eV lower.", "0": "It found no state more than 0.05 eV lower.", "−1": "It found no state more than 0.05 eV lower.", "−2": "It found no state more than 0.05 eV lower."}}, "g0w0": {"method": "Our DFT code ran G₀W₀ from r²SCAN, without spin–orbit coupling, on the host's own cell, with a k-mesh of 6×6×2, and on the defect's closed shells, with the supercell's 96 sites and one k-point. A closed shell's quasiparticle gives the level with the atoms held, and our own code corrects that for the cell's size, taking its charge as a point. VASP's energy of the relaxation that follows is added where an electron leaves, and subtracted where one arrives. A level that takes several electrons at once is the mean of its steps. These levels weren't converged in the cell's size or checked against measurements, and a d or f level can depend strongly on the functional from which G₀W₀ starts.", "host's_gap_eV": 3.47, "levels": {"(+1/0)": {"r²SCAN's_level_as_percent_of_HSE06's_gap": 56, "G₀W₀'s_level_above_its_valence_band_eV": 1.75, "as_percent_of_its_gap": 50, "steps": [{"from_charge": 1, "to_charge": 0, "G₀W₀'s_level_with_the_atoms_held_eV": 2.03, "r²SCAN's_relaxation_energy_eV": 0.28, "change_in_a_larger_supercell_eV": 0.01}]}}}}, "HSE06": {"method": {"name": "HSE06 supercell at one k-point, with the atoms relaxed from where r²SCAN left them after a search in PBEsol, and corrected for its size, with r²SCAN's changes of energy in a larger supercell of 184 atoms", "program": "Our DFT code, after the semilocal runs in VASP 6.6.1, with our own scripts for the search, the relaxations and the size correction", "known_error": "As it's run here, against 33 measured levels of 4d and 5d metals on a site (21 in Si or Ge), this method was 0.12 eV off on average, or 10% of the gap (32% at worst), and mostly too high, where guessing mid-gap is 26% off. Any that it didn't find in the gap (6) count as at its edge. That passed our mark. The tests of the method as it's run here weren't blind: the calculation, and our rules for which values count, were refined after results on those cases had been seen, though nothing was fitted to them."}, "values": {"host_band_gap_eV": 3.14, "stable_charges": [1, 0, -1, -2], "transition_levels": [{"charges": "+1/0", "above_valence_band_eV": 1.58, "below_conduction_band_eV": 1.56}, {"charges": "0/-1", "above_valence_band_eV": 2.15, "below_conduction_band_eV": 0.99}, {"charges": "-1/-2", "above_valence_band_eV": 2.63, "below_conduction_band_eV": 0.51}], "capture_of_a_carrier": {"charge_before": 0, "captures": "hole", "zero_phonon_line_eV": 1.58, "relaxation_energy_eV": 0.33, "mean_phonon_energy_meV": 86, "huang_rhys_factor": 3.8, "classical_barrier_to_nonradiative_capture_eV": 1.18, "emission_peak_if_radiative_eV": 1.25, "emission_width_at_300_K_eV": 0.41}}}, "DD-RSH-CAM": {"method": {"name": "DD-RSH-CAM supercell at one k-point, with the atoms relaxed from where r²SCAN left them after a search in PBEsol, and corrected for its size, with r²SCAN's changes of energy in a larger supercell of 184 atoms", "program": "Our DFT code, after the semilocal runs in VASP 6.6.1, with our own scripts for the search, the relaxations and the size correction", "known_error": "As it's run here, against 31 measured levels of 4d and 5d metals on a site (21 in Si or Ge), this method was 0.17 eV off on average, or 13% of the gap (32% at worst), and mostly too high, where guessing mid-gap is 25% off. Any that it didn't find in the gap (6) count as at its edge. That passed our mark. It gave no value for 2 more. The tests of the method as it's run here weren't blind: the calculation, and our rules for which values count, were refined after results on those cases had been seen, though nothing was fitted to them."}, "values": {"host_band_gap_eV": 3.34, "stable_charges": [1, 0, -1, -2], "transition_levels": [{"charges": "+1/0", "above_valence_band_eV": 1.72, "below_conduction_band_eV": 1.62}, {"charges": "0/-1", "above_valence_band_eV": 2.25, "below_conduction_band_eV": 1.09}, {"charges": "-1/-2", "above_valence_band_eV": 2.72, "below_conduction_band_eV": 0.62}], "capture_of_a_carrier": {"charge_before": 0, "captures": "hole", "zero_phonon_line_eV": 1.72, "relaxation_energy_eV": 0.34, "mean_phonon_energy_meV": 86, "huang_rhys_factor": 3.9, "classical_barrier_to_nonradiative_capture_eV": 1.42, "emission_peak_if_radiative_eV": 1.38, "emission_width_at_300_K_eV": 0.41}}}}, "agreement": "The functionals r²SCAN, HSE06 and DD-RSH-CAM agree that this defect can turn positive (a donor level) or negative (an acceptor level), and that it is stable at a charge of +1, 0, −1 and −2. A level counts here however deep it is, and needn't dope the crystal. Of the levels that can be compared, (−1/−2) differs most: r²SCAN, HSE06 and DD-RSH-CAM put it 89%, 84% and 81% of the way up their gaps, and differ by 8% of the gap. These results aren't independent: the hybrids start from r²SCAN's structures and spins, or from each other's, and try no other charge, and r²SCAN takes HSE06's band edges.", "formation_energy_from_the_elements_in_mid_gap": {"about": "The guest comes from its element at 0 K, and any atom that it replaces returns to its own, so no compound limits their chemical potentials. The Fermi level is in the middle of HSE06's gap, and each method has its own lowest charge there. The elements have r²SCAN's structures and magnetic orders in each method, but for weak moments and moves worth under 0.05 eV, and any change that r²SCAN found in a larger supercell is added in each. Unless it's noted otherwise, the r²SCAN and rev-vdW-DF2 values are VASP's, shifted by our DFT code's difference from it on single points in r²SCAN. The HSE06 value comes from the same code and supercells as its levels, with no dispersion forces. The rev-vdW-DF2 value comes from single points in VASP on r²SCAN's structures and spins, at each charge within 0.5 eV of the lowest in r²SCAN. HSE06's and rev-vdW-DF2's formation energies haven't been checked against measurements. HSE06's value rests on elemental Rh, and a hybrid is poorly suited to a metal with partly filled d bands.", "r²SCAN": {"program": "VASP, shifted towards our DFT code", "charge": 1, "energy_eV": 4.3}, "HSE06": {"program": "our DFT code", "charge": 1, "energy_eV": 4.34, "by_charge_with_fermi_level_at_valence_band_top_eV": {"+1": 2.77, "0": 4.35, "−1": 6.5, "−2": 9.13}}, "rev-vdW-DF2": {"program": "VASP, shifted towards our DFT code", "charge": 1, "energy_eV": 4.35}, "agreement": {"on_the_sign": "they agree", "spread_eV": 0.05, "spread_as_percent_of_the_mean_size": 1}}, "explaining_quantities": {"about": "These are for the first supercell, and the charges that came out stable, except those whose energy is only an estimate. Each functional relaxes from the last one's structure, and stops once it's predicted to gain under 8 meV more (16 in r²SCAN, after its first step), so distances may be a few hundredths of an Å off its own minimum, or still the last one's. One k-point can split bonds that should be equal, by as much as 6% for a soft centre in a narrow gap, and so a splitting of that size doesn't show a real distortion. A guest's move off its site may be false too. Orbitals are Kohn–Sham ones at the supercell's one k-point, which misses the band edges, and count from that functional's own valence-band top with no correction for the cell's charge, so they aren't transition levels. The nearest atoms needn't all be bonded.", "host_band_edges_on_r²SCAN's_structure_with_the_mean_potentials_aligned": {"r²SCAN": {"valence_band_top_eV": 0.0, "conduction_band_bottom_eV": 2.61}, "HSE06": {"valence_band_top_eV": -0.48, "conduction_band_bottom_eV": 2.66}}, "host_static_permittivity_in_r²SCAN_principal_values": [9.8, 9.8, 10.4], "r²SCAN": {"moments_and_shares": "within VASP's atomic spheres", "nearest_atoms_of_the_replaced_atom_Å": {"C": [1.89, 1.89, 1.89, 1.89]}, "by_charge": {"+1": {"nearest_atoms_Å": {"C": [1.98, 1.98, 1.98, 2.01]}, "guest_off_its_site_Å": 0.02, "largest_move_of_a_host_atom_Å": 0.11, "the_cell's_moment_μB": 0, "highest_filled_orbital": {"eV": -0.22, "percent_on_the_guest": 11}, "lowest_empty_orbital": {"eV": 1.51, "percent_on_the_guest": 53}}, "0": {"nearest_atoms_Å": {"C": [2.01, 2.01, 2.01, 2.04]}, "guest_off_its_site_Å": 0.02, "largest_move_of_a_host_atom_Å": 0.15, "the_cell's_moment_μB": 1, "moment_on_the_guest_μB": 0.41, "highest_filled_orbital": {"eV": 1.37, "percent_on_the_guest": 53}, "lowest_empty_orbital": {"eV": 1.7, "percent_on_the_guest": 55}}, "-1": {"nearest_atoms_Å": {"C": [2.02, 2.02, 2.06, 2.09]}, "guest_off_its_site_Å": 0.02, "largest_move_of_a_host_atom_Å": 0.18, "the_cell's_moment_μB": 2, "moment_on_the_guest_μB": 0.84, "highest_filled_orbital": {"eV": 1.58, "percent_on_the_guest": 55}, "lowest_empty_orbital": {"eV": 1.96, "percent_on_the_guest": 55}}, "-2": {"nearest_atoms_Å": {"C": [2.08, 2.08, 2.08, 2.09]}, "guest_off_its_site_Å": 0.01, "largest_move_of_a_host_atom_Å": 0.2, "the_cell's_moment_μB": 3, "moment_on_the_guest_μB": 1.31, "highest_filled_orbital": {"eV": 1.83, "percent_on_the_guest": 54}, "lowest_empty_orbital": {"eV": 2.6, "percent_on_the_guest": 58}}}}, "HSE06": {"moments_and_shares": "Hirshfeld's and Voronoi's, in our DFT code", "nearest_atoms_of_the_replaced_atom_Å": {"C": [1.89, 1.89, 1.89, 1.89]}, "by_charge": {"+1": {"nearest_atoms_Å": {"C": [1.95, 1.96, 1.96, 1.98]}, "guest_off_its_site_Å": 0.02, "largest_move_of_a_host_atom_Å": 0.09, "the_cell's_moment_μB": 0, "highest_filled_orbital": {"eV": -0.25, "percent_on_the_guest": 2}, "lowest_empty_orbital": {"eV": 2.14, "percent_on_the_guest": 29}}, "0": {"nearest_atoms_Å": {"C": [1.99, 1.99, 1.99, 2.02]}, "guest_off_its_site_Å": 0.02, "largest_move_of_a_host_atom_Å": 0.13, "the_cell's_moment_μB": 1, "moment_on_the_guest_μB": 0.42, "highest_filled_orbital": {"eV": 1.29, "percent_on_the_guest": 28}, "lowest_empty_orbital": {"eV": 2.36, "percent_on_the_guest": 30}}, "-1": {"nearest_atoms_Å": {"C": [2.0, 2.01, 2.04, 2.08]}, "guest_off_its_site_Å": 0.02, "largest_move_of_a_host_atom_Å": 0.17, "the_cell's_moment_μB": 2, "moment_on_the_guest_μB": 0.89, "highest_filled_orbital": {"eV": 1.52, "percent_on_the_guest": 29}, "lowest_empty_orbital": {"eV": 2.63, "percent_on_the_guest": 31}}, "-2": {"nearest_atoms_Å": {"C": [2.07, 2.07, 2.07, 2.08]}, "guest_off_its_site_Å": 0.01, "largest_move_of_a_host_atom_Å": 0.18, "the_cell's_moment_μB": 3, "moment_on_the_guest_μB": 1.41, "highest_filled_orbital": {"eV": 1.76, "percent_on_the_guest": 30}, "lowest_empty_orbital": {"eV": 3.25, "percent_on_the_guest": 28}}}}, "DD-RSH-CAM": {"moments_and_shares": "Hirshfeld's and Voronoi's, in our DFT code", "nearest_atoms_of_the_replaced_atom_Å": {"C": [1.89, 1.89, 1.89, 1.89]}, "by_charge": {"+1": {"nearest_atoms_Å": {"C": [1.95, 1.95, 1.96, 1.98]}, "guest_off_its_site_Å": 0.02, "largest_move_of_a_host_atom_Å": 0.08, "the_cell's_moment_μB": 0, "highest_filled_orbital": {"eV": -0.27, "percent_on_the_guest": 2}, "lowest_empty_orbital": {"eV": 2.45, "percent_on_the_guest": 28}}, "0": {"nearest_atoms_Å": {"C": [1.98, 1.99, 1.99, 2.02]}, "guest_off_its_site_Å": 0.02, "largest_move_of_a_host_atom_Å": 0.13, "the_cell's_moment_μB": 1, "moment_on_the_guest_μB": 0.45, "highest_filled_orbital": {"eV": 1.26, "percent_on_the_guest": 26}, "lowest_empty_orbital": {"eV": 2.65, "percent_on_the_guest": 29}}, "-1": {"nearest_atoms_Å": {"C": [2.0, 2.0, 2.05, 2.08]}, "guest_off_its_site_Å": 0.02, "largest_move_of_a_host_atom_Å": 0.17, "the_cell's_moment_μB": 2, "moment_on_the_guest_μB": 0.97, "highest_filled_orbital": {"eV": 1.45, "percent_on_the_guest": 26}, "lowest_empty_orbital": {"eV": 2.9, "percent_on_the_guest": 30}}, "-2": {"nearest_atoms_Å": {"C": [2.07, 2.07, 2.07, 2.09]}, "guest_off_its_site_Å": 0.01, "largest_move_of_a_host_atom_Å": 0.19, "the_cell's_moment_μB": 3, "moment_on_the_guest_μB": 1.54, "highest_filled_orbital": {"eV": 1.67, "percent_on_the_guest": 27}, "lowest_empty_orbital": {"eV": 3.59, "percent_on_the_guest": 23}}}}}, "structure": {"host": {"relaxed_in": "r²SCAN", "relaxed_by": "our DFT code", "cell": {"a": 3.078, "c": 10.077}, "sites": [["Si", "2a", 0, 0, 0], ["Si", "2b", "1/3", "2/3", 0.2501], ["C", "2a", 0, 0, 0.1874], ["C", "2b", "1/3", "2/3", 0.4381]], "starting_structure": "a calculated one from the Alexandria database"}, "defect_in_r²SCAN": {"supercell_vectors_Å": [[0.0, 0.0, 10.077], [9.233, 5.331, 0.0], [0.0, 10.662, 0.0]], "the_16_nearest_atoms_from_the_guest_by_charge_Å": {"+1": [["C", 1.62, 0.93, -0.64], ["C", 0.01, -1.87, -0.65], ["C", -1.62, 0.94, -0.65], ["C", 0.01, 0.0, 2.01], ["Si", -1.54, 0.89, -2.54], ["Si", 0.01, -1.78, -2.55], ["Si", -3.11, -0.01, 0.03], ["Si", -1.56, -2.69, 0.03], ["Si", 1.55, 0.89, -2.54], ["Si", -1.54, 2.71, 0.03], ["Si", 1.55, 2.71, 0.03], ["Si", 1.58, -2.69, 0.03], ["Si", 3.12, -0.02, 0.03], ["Si", -1.56, 0.91, 2.55], ["Si", 0.01, -1.81, 2.55], ["Si", 1.57, 0.91, 2.55]], "0": [["C", 1.66, 0.96, -0.62], ["C", -0.02, -1.89, -0.69], ["C", -1.65, 0.93, -0.69], ["C", 0.06, 0.04, 2.04], ["Si", 1.56, -2.67, 0.01], ["Si", 1.56, 0.9, -2.51], ["Si", -1.53, 2.68, 0.01], ["Si", 0.03, -1.77, 2.54], ["Si", -1.52, 0.91, 2.54], ["Si", -3.1, 0.0, 0.01], ["Si", -1.55, -2.68, 0.01], ["Si", 0.0, -1.78, -2.55], ["Si", -1.54, 0.89, -2.54], ["Si", 3.12, 0.01, 0.03], ["Si", 1.57, 2.7, 0.03], ["Si", 1.59, 0.92, 2.56]], "-1": [["C", -1.67, 0.93, -0.68], ["C", -0.04, -1.91, -0.67], ["C", 1.69, 0.98, -0.66], ["C", 0.0, 0.0, 2.09], ["Si", 1.55, 0.9, -2.5], ["Si", -0.01, -1.78, -2.51], ["Si", -1.55, 2.67, 0.02], ["Si", 1.53, -2.67, 0.02], ["Si", -1.55, 0.89, -2.52], ["Si", 3.09, 0.02, 0.02], ["Si", 1.56, 2.67, 0.02], ["Si", -3.1, -0.01, 0.02], ["Si", -1.56, -2.68, 0.02], ["Si", -1.54, 0.88, 2.56], ["Si", -0.01, -1.77, 2.56], ["Si", 1.54, 0.89, 2.56]], "-2": [["C", 1.7, 0.98, -0.69], ["C", 0.0, -1.96, -0.69], ["C", -1.7, 0.98, -0.69], ["C", 0.0, 0.0, 2.09], ["Si", 0.0, -1.79, -2.5], ["Si", 1.55, 0.9, -2.5], ["Si", -1.55, 0.89, -2.5], ["Si", 1.55, 2.66, 0.0], ["Si", 3.08, 0.01, 0.0], ["Si", -1.56, 2.66, 0.0], ["Si", -3.08, 0.01, 0.0], ["Si", -1.53, -2.68, 0.0], ["Si", 1.53, -2.68, 0.0], ["Si", 1.53, 0.88, 2.54], ["Si", -1.53, 0.88, 2.54], ["Si", 0.0, -1.77, 2.54]]}}}, "notes": {"on all the methods": ["Charges from +1 to −3 were calculated, in a supercell of 96 atoms whose images lie 10.1 Å apart. There, at one mean-value k-point, away from Γ, VASP relaxed 60 defect structures with PBEsol, and then, with r²SCAN, the best at each charge that the defect held. A relaxation stops, often at its first step in the second functional, once it is predicted to gain under 4 meV more in the first or 8 meV in the second (16 after its first step), and that gain is counted. One that runs out of steps may have up to 50 meV left. The size correction (after Kumagai and Oba) uses a static permittivity of 9.8 to 10.4 by axis. Of the structures in PBEsol, 16 began from random distortions on the reported site, at charges of +1, 0, −1 and −2. Where PBEsol left other forms near the best there, the lowest few were relaxed in r²SCAN too. That stage found no clearly lower state that is counted. Each of two sites of Si had its own search through the charges. The numbers here are for the site Si2, on which the defect costs least in r²SCAN, to within 0.05 eV, at a charge of 0.", "The levels on the other site are only for information, and are from r²SCAN's energies in the first supercell, counted from HSE06's valence-band top. On Si1 it costs 0.03 eV more in mid-gap, and has (+1/0) at 1.73 eV; (0/−1) at 2.33 eV; (−1/−2) at 2.95 eV.", "Only the nearest neighbours are listed, so longer bonds may be left out.", "An element's sites are numbered in the order in which the structure lists them.", "Every value leaves out spin–orbit coupling, which in r²SCAN hardly changes the host's gap.", "The host was relaxed with its symmetry kept. On a coarser k-mesh that both codes took, VASP's gap with the supercell's PAW files differs from our DFT code's in HSE06 by +0.004 eV (+0.1%), and in DD-RSH-CAM by +0.027 eV (+0.8%).", "DD-RSH-CAM's share of exact exchange comes from the electronic permittivity in r²SCAN, and wasn't made self-consistent. Fitted to the screening in the random-phase approximation on r²SCAN's bands, its inverse range is 1.45 Å⁻¹.", "The search can still miss a lower structure. In 91 settled defects of a random sample, twelve further random starting structures at each charge that they held lowered the least energy at some Fermi level by over 0.1 eV in 11, in r²SCAN's first supercell. The median of those falls was 0.4 eV (17% of the gap), and the largest 1.9 eV. Counting unstable charges too, 27 of 424 states fell by over 0.1 eV. This record's values include no such further random structures.", "To scale any error here, 0.1 eV is 3.2% of this crystal's gap in HSE06. The tests and other runs of ours that the methods' notes cite mostly used earlier builds of the programs."], "on r²SCAN": ["Aligned by the mean electrostatic potential, HSE06's valence-band top lies 0.48 eV below r²SCAN's, and its conduction-band bottom 0.05 eV above r²SCAN's, whose gap is 2.61 eV with the supercell's settings. Unless it is said below, a deep level stays put while those edges move, so its depth changes by that edge's shift.", "With r²SCAN, VASP also relaxed the states that are stable or nearly so in a larger supercell, of 184 atoms whose images lie 13.0 Å apart, and corrected them likewise. That changed their energies by −0.06 eV at +1, −0.05 eV at 0, −0.01 eV at −1 and −0.06 eV at −2. The results include those changes, while the structures and the relaxation that follows a capture are the first cell's. Any other charge takes the change of the nearest one that was repeated. Counting from the valence-band top, the first cell alone gave (+1/0) at 1.75 eV; (0/−1) at 2.27 eV; (−1/−2) at 2.87 eV.", "At a charge of −1, with two unpaired electrons and 65% of the atoms' spin on one Rh, it has 4 C at 2.02 to 2.09 Å, where Si had 4 C at 1.89 Å. At a charge of −2, with three unpaired electrons and 68% of the atoms' spin on one Rh, it has 4 C at 2.08 Å, where Si had 4 C at 1.89 Å. At a charge of 0, with one unpaired electron and 62% of the atoms' spin on one Rh, it has 4 C at 2.01 to 2.04 Å, where Si had 4 C at 1.89 Å. At a charge of +1, it has 4 C at 1.98 to 2.01 Å, where Si had 4 C at 1.89 Å.", "At a charge of 0 the defect can capture a hole from the valence-band top, which frees 1.76 eV. The atoms then move, by 0.7 amu^½ Å in mass-weighted distance, and give 0.27 eV to phonons, so the emission peaks at 1.48 eV. Of that relaxation, 0.09 eV is the correction for the cell's size, mostly for the ions' polarisation beyond it. The motion and its forces are only those within the cell. By the forces that set off that motion, the phonons' mean energy is 83 meV, and so the Huang–Rhys factor is 3.3. That makes the band 0.35 eV wide at half its height in the cold, and 0.37 eV at 300 K. The two states' parabolas cross 2.0 eV up, which is the classical barrier to capture without light. Any error in HSE06's gap passes into these energies. Stiff modes rule the phonons' mean energy, so the Huang–Rhys factor is a lower bound. This isn't the light of a transition within Rh's own d or f shells, which wasn't calculated. In our tests of an earlier version of this method in GaN, emission peaks were 0.15 to 0.9 eV too low, or 4 to 26% of its gap.", "Where Rh has a partly filled d or f shell, its levels are less sure, since r²SCAN misplaces such a shell.", "The size correction reaches 1.7 eV in the first supercell, so the energy at a charge of −3 is less sure. HSE06 often makes so wide a gap too narrow, by a few tenths of an eV or, in the widest, by over 2 eV, so levels may lie further from one edge or both than is given, and one just inside the true gap may be missed. The edges' error also passes into the formation energies of charged states, and of those with a shallow or localised carrier.", "The chemical potentials rest on energies at 0 K in r²SCAN, by our DFT code, of the elements, the host and any competing phases, each relaxed within its symmetry and searched for lower magnetic states in small cells. Those phases were picked from lists of known and predicted crystals by earlier calculations and learned potentials' estimates, so one may have been missed. Unmeasured cells that seem to be only the host with a little of the guest weren't counted."], "on HSE06": ["Our DFT code then relaxed the perfect cell and five of the defect's structures in HSE06, on the same lattice. The perfect cell's atoms hardly moved. The valence-band top and the gap of 3.14 eV are HSE06's by our DFT code for the crystal's own cell, whose atoms were relaxed likewise, but on a k-mesh and with its symmetry kept. That hardly changed the gap.", "At each structure's end our DFT code searched for a lower electronic state, with the net spin free. The atoms were held in that search, so it can miss a state that is lower only once they have moved. For the states that count it found none more than 0.03 eV lower.", "With r²SCAN, VASP also relaxed the states that are stable or nearly so in a larger supercell, of 184 atoms whose images lie 13.0 Å apart, and corrected them likewise. That changed their energies by −0.06 eV at +1, −0.05 eV at 0, −0.01 eV at −1 and −0.06 eV at −2. HSE06 wasn't run in that cell, and its energies at those charges are given the same changes. Any other charge takes the change of the nearest one that was repeated.", "As the Fermi level rises through the gap, the defect's charge goes from +1 to 0, then −1, then −2. (+1/0) lies 1.58 eV above the valence-band top and 1.56 eV below the conduction-band bottom. (0/−1) lies 2.15 eV above the valence-band top and 0.99 eV below the conduction-band bottom. (−1/−2) lies 2.63 eV above the valence-band top and 0.51 eV below the conduction-band bottom.", "Counting from the valence-band top, the study from r²SCAN's energies, in the same gap, has (+1/0) at 1.76 eV; (0/−1) at 2.32 eV; (−1/−2) at 2.81 eV.", "At a charge of −1, with two unpaired electrons and 44% of the atoms' spin on one Rh, it has 4 C at 2.00 to 2.08 Å, where Si had 4 C at 1.89 Å. At a charge of 0, with one unpaired electron and 42% of the atoms' spin on one Rh, it has 4 C at 1.99 to 2.02 Å, where Si had 4 C at 1.89 Å. At a charge of −2, with three unpaired electrons and 47% of the atoms' spin on one Rh, it has 4 C at 2.07 Å, where Si had 4 C at 1.89 Å. At a charge of +1, it has 4 C at 1.95 to 1.98 Å, where Si had 4 C at 1.89 Å.", "The defect's own relaxation in HSE06 gained 0.02 eV at +1, 0.02 eV at 0, 0.01 eV at −1, 0.01 eV at −2 and 0.01 eV at −3.", "At a charge of 0 the defect can capture a hole from the valence-band top, which frees 1.58 eV. The atoms then move, by 0.8 amu^½ Å in mass-weighted distance, and give 0.33 eV to phonons, so the emission peaks at 1.25 eV. Of that relaxation, 0.09 eV is the correction for the cell's size, mostly for the ions' polarisation beyond it. The motion and its forces are only those within the cell. By the forces that set off that motion, the phonons' mean energy is 86 meV, and so the Huang–Rhys factor is 3.8. That makes the band 0.40 eV wide at half its height in the cold, and 0.41 eV at 300 K. The two states' parabolas cross 1.2 eV up, which is the classical barrier to capture without light. Any error in HSE06's gap passes into these energies. Stiff modes rule the phonons' mean energy, so the Huang–Rhys factor is a lower bound. This isn't the light of a transition within Rh's own d or f shells, which wasn't calculated. This hybrid's light, as it's calculated here, wasn't checked against measurement.", "Where Rh has a partly filled d or f shell, its levels are less sure, since its starting structures and spins come from semilocal functionals, and a hybrid too can misplace such a shell.", "HSE06 often makes so wide a gap too narrow, by a few tenths of an eV or, in the widest, by over 2 eV, so levels may lie further from one edge or both than is given, and one just inside the true gap may be missed."], "on DD-RSH-CAM": ["Our DFT code then relaxed the perfect cell and five of the defect's structures in DD-RSH-CAM, on the same lattice. The perfect cell's atoms hardly moved. The valence-band top and the gap of 3.34 eV are DD-RSH-CAM's by our DFT code for the crystal's own cell, whose atoms were relaxed likewise, but on a k-mesh and with its symmetry kept. That hardly changed the gap. DD-RSH-CAM's share of exact exchange falls from 100% at short range to 15% at long range, which is the inverse of the crystal's electronic permittivity, and is half way between at 0.3 Å.", "At each structure's end our DFT code searched for a lower electronic state, with the net spin free. The atoms were held in that search, so it can miss a state that is lower only once they have moved. For the states that count it found none more than 0.03 eV lower.", "With r²SCAN, VASP also relaxed the states that are stable or nearly so in a larger supercell, of 184 atoms whose images lie 13.0 Å apart, and corrected them likewise. That changed their energies by −0.06 eV at +1, −0.05 eV at 0, −0.01 eV at −1 and −0.06 eV at −2. DD-RSH-CAM wasn't run in that cell, and its energies at those charges are given the same changes. Any other charge takes the change of the nearest one that was repeated.", "As the Fermi level rises through the gap, the defect's charge goes from +1 to 0, then −1, then −2. (+1/0) lies 1.72 eV above the valence-band top and 1.62 eV below the conduction-band bottom. (0/−1) lies 2.25 eV above the valence-band top and 1.09 eV below the conduction-band bottom. (−1/−2) lies 2.72 eV above the valence-band top and 0.62 eV below the conduction-band bottom.", "Counting from the valence-band top, the study from r²SCAN's energies, in HSE06's gap of 3.1 eV, has (+1/0) at 1.76 eV; (0/−1) at 2.32 eV; (−1/−2) at 2.81 eV. That puts (+1/0) 1.38 eV, (0/−1) 0.82 eV and (−1/−2) 0.33 eV below HSE06's conduction-band bottom.", "At a charge of −1, with two unpaired electrons and 49% of the atoms' spin on one Rh, it has 4 C at 2.00 to 2.08 Å, where Si had 4 C at 1.89 Å. At a charge of 0, with one unpaired electron and 45% of the atoms' spin on one Rh, it has 4 C at 1.98 to 2.02 Å, where Si had 4 C at 1.89 Å. At a charge of −2, with three unpaired electrons and 52% of the atoms' spin on one Rh, it has 4 C at 2.07 Å, where Si had 4 C at 1.89 Å. At a charge of +1, it has 4 C at 1.95 to 1.98 Å, where Si had 4 C at 1.89 Å.", "The defect's own relaxation in DD-RSH-CAM gained 0.02 eV at +1, 0.02 eV at 0, 0.01 eV at −1, 0.00 eV at −2 and 0.01 eV at −3.", "At a charge of 0 the defect can capture a hole from the valence-band top, which frees 1.72 eV. The atoms then move, by 0.8 amu^½ Å in mass-weighted distance, and give 0.34 eV to phonons, so the emission peaks at 1.38 eV. Of that relaxation, 0.09 eV is the correction for the cell's size, mostly for the ions' polarisation beyond it. The motion and its forces are only those within the cell. By the forces that set off that motion, the phonons' mean energy is 86 meV, and so the Huang–Rhys factor is 3.9. That makes the band 0.40 eV wide at half its height in the cold, and 0.41 eV at 300 K. The two states' parabolas cross 1.4 eV up, which is the classical barrier to capture without light. Any error in DD-RSH-CAM's gap passes into these energies. Stiff modes rule the phonons' mean energy, so the Huang–Rhys factor is a lower bound. This isn't the light of a transition within Rh's own d or f shells, which wasn't calculated. This hybrid's light, as it's calculated here, wasn't checked against measurement.", "Where Rh has a partly filled d or f shell, its levels are less sure, since its starting structures and spins come from semilocal functionals, and a hybrid too can misplace such a shell."]}, "run_times": ["HSE06 single point, with a search for lower states, in our DFT code (96 atoms): 147 s on 8 vCPUs (AMD EPYC).", "HSE06 relaxation, with a search for lower states, in our DFT code, 6 runs (96 atoms): 65 to 855 s each on 8 vCPUs (AMD EPYC).", "HSE06 band edges of the host in our DFT code, 2 runs (8 atoms): 6 to 9 s each on 16 vCPUs (AMD EPYC).", "HSE06 relaxation of the host's own cell in our DFT code (8 atoms): 11 s on 8 vCPUs (AMD EPYC).", "DD-RSH-CAM single point, with a search for lower states, in our DFT code (96 atoms): 237 s on 8 vCPUs (AMD EPYC).", "DD-RSH-CAM relaxation, with a search for lower states, in our DFT code, 6 runs (96 atoms): 75 to 1,543 s each on 8 vCPUs (AMD EPYC, Intel Xeon).", "DD-RSH-CAM band edges of the host in our DFT code, 2 runs (8 atoms): 7 to 9 s each on 16 vCPUs (AMD EPYC).", "DD-RSH-CAM relaxation of the host's own cell in our DFT code (8 atoms): 19 s on 8 vCPUs (AMD EPYC).", "HSE06 single point, with a search for lower states, in our DFT code (96 atoms): 16 s on one H200.", "DD-RSH-CAM single point, with a search for lower states, in our DFT code (96 atoms): 13 s on one H200.", "HSE06 single point of a reference in our DFT code, 2 runs (1 to 2 atoms): 7 to 25 s each on 8 vCPUs (AMD EPYC).", "r²SCAN single point, with a search for lower states, in our DFT code, 5 runs (96 atoms): 57 to 99 s each on 8 vCPUs (AMD EPYC).", "r²SCAN single point of a reference in our DFT code, 2 runs (1 to 2 atoms): 3 to 5 s each on 8 vCPUs (AMD EPYC).", "G₀W₀ of the host in our DFT code (8 atoms): 8 s on 16 vCPUs (AMD EPYC).", "G₀W₀ of a doped supercell in our DFT code (96 atoms): 37 s on 16 vCPUs (AMD EPYC)."]}